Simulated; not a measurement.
{"formula": "Sc3C2", "space_group": "R-3m", "property": "plasma frequency and Fermi velocity", "method": {"name": "r²SCAN+rVV10", "program": "The DFT code and BoltzTraP2 26.3.1", "known_error": "In our tests on 28 metals, its plasma frequencies missed the measured ones by 13% in the median and were mostly too high, most of all in the magnets Fe and FeSn, at 1.7 and 2.6 times the measured."}, "notes": ["BoltzTraP2 interpolated the bands from 765 irreducible k-points. The sums over the Fermi surface are at 300 K, without spin–orbit coupling. The plasma frequency is Drude's, unscreened. All electrons are taken to have one mean free path λ, which isn't calculated. Correlations that make electrons heavier are left out."], "caution": "The crystal's structure or ground state is in some doubt; see the notes after the results.", "values": {"plasma_frequency_eV": 2.03, "rms_fermi_velocity_1e5_m_per_s": 3.16, "resistivity_times_mean_free_path_1e-16_ohm_m2": 38.7, "lowest_plasma_frequency_eV": 0.28, "highest_plasma_frequency_eV": 2.48, "resistivity_times_mean_free_path_along_best_axis_1e-16_ohm_m2": 26.0, "resistivity_times_mean_free_path_along_worst_axis_1e-16_ohm_m2": null}, "structure": {"cell": {"a": 3.355, "c": 25.657}, "sites": [["Sc", "3a", 0, 0, 0], ["Sc", "6c", 0, 0, 0.2368], ["C", "6c", 0, 0, 0.3899]], "relaxed_in": "r²SCAN+rVV10", "starting_structure": "a calculated one, made by putting other elements into a structure from the Materials Project or the Crystallography Open Database and relaxing it with the learned potential PET-OMat"}, "ground_state": {"method": "r²SCAN+rVV10", "program": "dft", "energy_above_hull_meV_per_atom": 52, "magnetic_order": "none"}, "notes_on_the_results": {"notes": ["The plasma frequency is 2.48 eV in the ab plane and 0.28 along c, with a root mean square of 2.03. On their own k-mesh, these sums have 0.26 states per eV and atom at the Fermi level.", "The resistivity times λ is 26.0 × 10⁻¹⁶ Ω m² in the ab plane and 1700 along c, with a harmonic mean of 38.7. A product of over 999 isn't given as a value, since it is only rough, and the k-mesh's noise can make it far too low.", "The remaining notes are on the crystal's structure and ground state.", "Another structure of this formula, one from Alexandria in space group P-3m1, lies 17 meV per atom below the crystal."]}, "run_times": {"this_property": ["r²SCAN+rVV10 single point with band energies, 5 runs (5 atoms, 675 k-points): from 8 s (bands at 111 k-points) to 18 s (bands at 765 k-points) on 4 vCPUs, summing to 57 s.", "BoltzTraP2, band interpolation and Boltzmann transport, 3 runs (5 atoms, 2 bands): from 3 s (111 irreducible k-points) to 10 s (765 irreducible k-points) on 4 vCPUs (Intel Xeon), summing to 16 s.", "Together these used 4.9 vCPU-minutes."]}}